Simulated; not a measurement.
{"material": "amorphous InGaZnO₄", "defect": "W in place of In", "method": "These results are calculated by density functional theory, in the hybrid HSE06 unless a key names another functional. The film is modelled by 6 periodic cells, with no surface, which were chosen from 8 for a low energy and a wide gap. First the learned potential PET-MAD-S 1.6 quenched them from the melt at about 60 K/ps, with springs to keep hot anions from pairing. r²SCAN then aged each by keeping whichever of over 100 local disturbances lowered it, and r²SCAN+rVV10 relaxed it to zero stress. Plain r²SCAN then relaxed its atoms once more. Each site is a random In atom of a cell. The film only relaxes about the defect, and isn't melted or annealed with it, so an impurity that was there during growth may be bonded otherwise. Our plane-wave PAW DFT code relaxed each charge at fixed volume and spin, first in r²SCAN (500 eV) from distorted starts and from the neighbouring charges' structures, and then in HSE06 (450 eV) from the best of those, at the k-point (¼, ¼, ¼), with Γ too for the band edges. Spin–orbit coupling and zero-point motion are left out. Charged cells have Kumagai and Oba's correction, and vertical levels that of Gake et al., both in our own code, with the film's dielectric constants from perturbation theory in r²SCAN, at Γ in one to three of its cells.", "known_error": "In our tests, mostly on vacancies, H and main-group guests in oxides and nitrides, a site's thermodynamic level in HSE06 moved by 0.05 eV in VASP at the same structures (root mean square), by 0.2 in a cell four times as large, and by 0.2 with 60% more starts, which moved a mean of six sites by 0.1. Most hardly moved, and a few by 1 eV or more. Those starts moved HSE06's vertical levels by 0.4 eV, and formation energies in both HSE06 and r²SCAN by 0.2, apart from two sites in Si₃N₄. Where we compared them, HSE06's gaps of such cells lay from about 1.5 eV under measured ones (SiO₂ and AlN) to about 1 over (Nb₂O₅), so whether a level near an edge is in a real film's gap isn't settled.", "check_against_measurements": "In HSE06, eleven vertical levels in amorphous oxides were 0.9 eV from measured absorption, photoemission and detrapping energies (root mean square), which misses our bar of 0.6, though an absorption also has the attraction that these leave out. The error in a change was 1.2 eV, against 2.1 for predicting none. HSE06's thermodynamic levels in two silicate glasses failed against redox potentials in melts: under 80% of pairs were in order, and changes were worse than predicting none. A melt compensates each charge and these cells don't, and the errors follow the defect's charge, by about 1 eV for each unit.", "definitions": "A level is the Fermi level at which two relaxed charges are equal in energy, whatever barrier lies between them. A vertical level keeps the atoms of its first charge, and has no attraction between electron and hole. Each method's edges are its own highest filled and lowest empty levels of the same cell with nothing added. They can be tail states, and they and the film's own traps can lie on the miscoordinated atoms that a fast quench leaves. U is the level at which a charge gains an electron less that at which it loses one. It is given only at sites where every carrier is on or beside the defect, and the spin on the W changes in both steps with no bond between anions made or broken, so its mean needn't be the difference of the mean levels. A carrier counts as spread if under about half of it lies in a sphere of 15 atoms' volume. So small a cell can't hold a shallow, hydrogen-like state. A state with no unpaired electron is spin-restricted. Each method has its own state of each charge, which is the lowest that it found, except that one with a spread carrier has to be 0.7 eV lower to count, and one with a carrier trapped elsewhere 0.5 eV. Charges that weren't tried can be lower, as the film itself can trap further carriers. A bond is any contact within 0.45 Å of the covalent radii's sum that no third atom bridges at over 80°. Formation energies have the Fermi level at the method's own valence edge, and exchange atoms with bcc W and tetragonal In. They leave out what the glass itself gained, where undoing the defect shows a gain. If the W held all the change, its formal valence would be the charge plus 3. An atom's spin or share is that in its Voronoi cell.", "charges_tried": ["+3", "+2", "+1", "0", "−1"], "site": "3 of 6", "place_angstrom": [2.09, 1.77, 6.79], "bonds_of_the_In_that_was_there_in_r2scan": "O at 2.13, O at 2.14, O at 2.17, O at 2.19, O at 2.20, O at 2.23 Å", "the_host_cells_atoms_by_number_of_bonds_in_r2scan": {"Ga": {"4": 9, "5": 6}, "In": {"5": 5, "6": 10}, "O": {"3": 24, "4": 36}, "Zn": {"4": 10, "5": 5}}, "structure_before_relaxing_made_from_the_r2scan_host": {"lattice_angstrom": [[11.193, -0.262, -0.136], [-0.263, 10.803, -0.078], [-0.131, -0.079, 10.673]], "positions_angstrom": {"Ga1": [0.13, 7.38, 0.63], "Ga2": [2.57, 9.74, 6.59], "Ga3": [3.86, 1.04, 4.49], "Ga4": [5.54, 6.13, 0.78], "Ga5": [6.96, 1.76, 7.5], "Ga6": [9.32, 9.32, 11.38], "Ga7": [7.17, 3.53, 2.09], "Ga8": [4.3, 9.15, 3.38], "Ga9": [9.48, 0.46, 6.67], "Ga10": [1.56, 3.1, 3.45], "Ga11": [9.74, 8.74, 3.86], "Ga12": [3.21, 8.13, 0.65], "Ga13": [6.94, 7.1, 3.56], "Ga14": [5.36, 2.3, 10.32], "Ga15": [8.97, 8.47, 6.85], "In16": [7.76, 2.2, 4.61], "In17": [4.68, 3.79, 7.03], "In18": [1.55, 6.71, 3.29], "In19": [4.29, 6.9, 5.77], "In20": [10.52, 3.91, 1.05], "In21": [4.56, 4.21, 3.6], "In22": [0.8, 10.43, 9.0], "In23": [10.08, 5.67, 8.34], "In24": [3.47, 1.12, 1.37], "In25": [7.38, 5.16, 6.05], "In26": [1.71, 4.87, 6.41], "In27": [4.36, 10.01, 8.98], "In28": [6.05, 9.75, 5.97], "In29": [10.47, 2.58, 8.89], "O30": [6.67, 5.79, 10.16], "O31": [5.87, 8.57, 9.52], "O32": [6.16, 5.68, 4.44], "O33": [0.9, 1.2, 2.87], "O34": [2.98, 0.22, 8.07], "O35": [9.38, 7.53, 10.98], "O36": [10.04, 7.03, 6.79], "O37": [8.85, 4.21, 4.88], "O38": [2.71, 8.86, 9.72], "O39": [5.22, -0.16, 4.45], "O40": [5.42, 5.82, 7.2], "O41": [2.51, 4.77, 2.8], "O42": [8.6, 4.72, 1.95], "O43": [3.66, 4.84, 5.39], "O44": [9.15, 9.92, 8.02], "O45": [8.77, 7.16, 3.83], "O46": [5.62, 4.69, 1.85], "O47": [3.22, 7.77, 4.12], "O48": [0.42, 6.83, 9.6], "O49": [-0.2, 3.56, 3.12], "O50": [3.35, 2.34, 3.22], "O51": [8.77, 1.85, 7.92], "O52": [-0.13, 6.12, 1.99], "O53": [9.45, 4.27, 9.84], "O54": [0.45, 5.91, 4.91], "O55": [8.03, 5.49, 7.95], "O56": [7.86, 10.2, 0.2], "O57": [9.86, 1.55, 5.19], "O58": [4.2, 8.91, 6.79], "O59": [9.37, 9.59, 5.44], "O60": [5.9, 2.95, 8.68], "O61": [3.92, 3.08, 0.32], "O62": [7.15, 2.77, 0.35], "O63": [11.04, 4.04, 7.35], "O64": [5.83, 8.32, 4.36], "O65": [7.58, 0.6, 5.98], "O66": [0.3, 1.29, 7.91], "O67": [6.65, 3.17, 6.26], "O68": [9.58, 9.92, 2.47], "O69": [3.78, 6.37, 0.36], "O70": [10.19, 1.86, 0.18], "O71": [6.25, 0.13, 8.1], "O72": [2.97, 10.47, 2.74], "O73": [1.63, 8.0, 1.54], "O74": [8.46, 1.89, 2.61], "O75": [1.28, 3.08, 5.32], "O76": [-0.26, 9.97, 10.75], "O77": [1.03, 9.05, 7.35], "O78": [1.89, 1.07, 10.51], "O79": [2.33, 6.77, 6.89], "O80": [4.07, 2.02, 6.03], "O81": [2.71, 3.54, 7.93], "O82": [0.37, 8.59, 4.12], "O83": [4.63, 8.82, 1.57], "O84": [7.16, 8.22, 7.02], "O85": [6.14, 2.79, 3.45], "O86": [6.78, 7.31, 1.72], "O87": [5.08, 0.62, 0.07], "O88": [1.14, 3.99, 0.0], "O89": [2.34, 0.1, 5.33], "Zn90": [9.83, 5.36, 3.58], "Zn91": [2.28, 2.82, 9.67], "Zn92": [7.39, 9.79, 8.87], "Zn93": [10.49, 3.36, 5.53], "Zn94": [0.44, 1.03, 1.0], "Zn95": [2.74, 4.76, 0.84], "Zn96": [8.29, 6.26, 0.84], "Zn97": [6.44, 6.92, 8.48], "Zn98": [6.34, 9.05, 0.74], "Zn99": [7.48, 4.16, 9.4], "Zn100": [1.2, 10.24, 3.52], "Zn101": [8.39, 1.27, 0.77], "Zn102": [10.22, 1.29, 3.25], "Zn103": [0.48, 7.66, 5.94], "Zn104": [1.86, 7.53, 8.55], "W105": [2.09, 1.77, 6.79]}}, "gap_in_hse06_ev": 2.7, "gap_in_r2scan_ev": 1.5, "levels": [{"charges": "+3/+2", "above_valence_edge_in_hse06_ev": 2.23, "below_conduction_edge_in_hse06_ev": 0.48, "above_valence_edge_in_r2scan_ev": 1.55}, {"charges": "+2/+1", "above_valence_edge_in_hse06_ev": 3.31, "below_conduction_edge_in_hse06_ev": -0.61, "above_valence_edge_in_r2scan_ev": 2.51, "notes_on_hse06": ["Here it lies above the conduction edge, so charge +1 is at best metastable."]}, {"charges": "+1/0", "above_valence_edge_in_hse06_ev": null, "below_conduction_edge_in_hse06_ev": null, "notes_on_hse06": ["Here there is no value, as a carrier is spread over the cell at charge 0."]}, {"charges": "0/−1", "above_valence_edge_in_hse06_ev": null, "below_conduction_edge_in_hse06_ev": null, "notes_on_hse06": ["Here there is no value, as a carrier is spread over the cell at charge 0 and −1."]}], "vertical_levels": [{"from_charge": "+2", "to_charge": "+3", "above_valence_edge_in_hse06_ev": 1.16, "below_conduction_edge_in_hse06_ev": 1.54}, {"from_charge": "+1", "to_charge": "+2", "above_valence_edge_in_hse06_ev": 1.66, "below_conduction_edge_in_hse06_ev": 1.04}], "u_by_charge_in_hse06_ev": {"+2": 1.08}, "states_in_hse06": [{"charge": "+3", "unpaired_electrons": 0, "lowest_of_the_charges_tried_at_fermi_levels": "below 2.23 eV", "formation_energy_in_r2scan_ev": -5.05, "correction_included_in_hse06_ev": 1.3, "bonds_of_the_added_W": "O at 1.84, O at 1.86, O at 1.89, O at 1.92, O at 1.99, O at 2.04 Å", "unpaired_electrons_tried_in_either_method": [0], "starts": {"HSE06": 2, "r²SCAN": 9}, "largest_force_ev_per_angstrom": 0.034, "relaxed_positions_of_atoms_that_moved_over_0.15_angstrom": {"Ga2": [2.85, 9.51, 6.14], "Ga3": [4.17, 1.31, 4.33], "Ga4": [5.58, 6.0, 0.86], "Ga7": [7.4, 3.6, 1.85], "Ga8": [4.29, 9.26, 3.51], "Ga9": [9.16, 0.36, 6.42], "Ga10": [1.27, 2.64, 3.64], "Ga13": [6.87, 7.29, 3.61], "In16": [7.47, 2.28, 4.54], "In19": [4.16, 6.76, 5.98], "In20": [10.68, 3.93, 1.03], "In22": [1.04, 10.28, 9.05], "In24": [3.54, 1.25, 1.36], "In25": [7.22, 5.27, 6.09], "In26": [1.54, 4.73, 6.3], "In28": [6.03, 9.61, 6.09], "O32": [5.91, 6.03, 4.6], "O33": [0.73, 1.0, 2.87], "O34": [3.08, 0.4, 7.96], "O36": [10.14, 7.13, 6.91], "O37": [8.6, 4.25, 4.83], "O39": [4.54, -0.34, 5.21], "O40": [5.36, 5.72, 7.36], "O41": [3.06, 5.53, 2.7], "O42": [8.8, 4.77, 1.86], "O43": [3.57, 4.73, 5.46], "O44": [8.98, 9.97, 7.85], "O46": [5.85, 4.58, 2.03], "O47": [3.09, 8.15, 4.57], "O50": [3.04, 2.58, 3.18], "O51": [8.76, 1.88, 7.68], "O52": [0.05, 6.1, 1.99], "O57": [9.63, 1.56, 5.06], "O58": [4.28, 8.7, 7.06], "O59": [9.23, 9.54, 5.36], "O62": [7.23, 2.79, 0.16], "O64": [6.03, 8.84, 4.1], "O65": [7.32, 0.61, 5.85], "O66": [0.63, 1.4, 8.0], "O67": [6.49, 3.21, 6.21], "O69": [3.92, 6.42, 0.21], "O72": [3.16, 10.79, 2.95], "O73": [1.66, 8.15, 1.58], "O74": [8.16, 2.01, 2.56], "O75": [1.2, 2.74, 5.53], "O76": [-0.31, 10.03, 10.6], "O77": [1.37, 9.06, 7.28], "O79": [2.24, 6.54, 6.96], "O80": [3.77, 2.06, 6.01], "O81": [2.61, 3.24, 7.85], "O83": [4.54, 8.91, 1.69], "O84": [7.14, 7.98, 6.88], "O85": [5.54, 2.36, 3.69], "O88": [1.29, 4.01, 0.12], "O89": [1.93, 0.21, 5.56], "Zn93": [10.02, 3.3, 5.77], "Zn95": [2.77, 4.91, 0.9], "Zn102": [9.96, 1.16, 3.18], "W105": [2.14, 1.54, 6.82]}}, {"charge": "+2", "unpaired_electrons": 1, "carriers": "on or beside the defect", "lowest_of_the_charges_tried_at_fermi_levels": "above 2.23 eV", "formation_energy_in_r2scan_ev": -3.5, "correction_included_in_hse06_ev": 0.6, "bonds_of_the_added_W": "O at 1.89, O at 1.91, O at 1.91, O at 1.98, O at 2.07, O at 2.10 Å", "atoms_with_most_spin": [{"atom": "W105", "spin": 0.74}], "unpaired_electrons_tried_in_either_method": [1], "starts": {"HSE06": 1, "r²SCAN": 9}, "largest_force_ev_per_angstrom": 0.053, "relaxed_positions_of_atoms_that_moved_over_0.15_angstrom": {"Ga2": [2.84, 9.75, 6.41], "Ga3": [4.16, 1.27, 4.36], "Ga4": [5.59, 5.99, 0.88], "Ga7": [7.42, 3.6, 1.86], "Ga9": [9.15, 0.36, 6.43], "Ga10": [1.27, 2.64, 3.61], "Ga13": [6.89, 7.3, 3.61], "In16": [7.48, 2.28, 4.55], "In19": [4.14, 6.79, 5.94], "In20": [10.67, 3.93, 1.01], "In22": [1.07, 10.31, 9.06], "In24": [3.56, 1.25, 1.39], "In25": [7.23, 5.26, 6.08], "In26": [1.56, 4.76, 6.32], "In28": [6.01, 9.61, 6.09], "O32": [5.95, 6.03, 4.58], "O33": [0.73, 0.99, 2.87], "O34": [3.11, 0.28, 7.95], "O37": [8.61, 4.25, 4.81], "O39": [4.53, -0.37, 5.23], "O40": [5.35, 5.74, 7.33], "O41": [3.0, 5.4, 2.67], "O42": [8.8, 4.77, 1.85], "O44": [8.99, 9.96, 7.85], "O46": [5.86, 4.56, 2.04], "O47": [3.17, 7.97, 4.4], "O50": [3.05, 2.54, 3.18], "O51": [8.75, 1.85, 7.71], "O52": [0.04, 6.09, 1.99], "O57": [9.62, 1.55, 5.06], "O58": [4.26, 8.69, 7.07], "O59": [9.24, 9.55, 5.35], "O62": [7.24, 2.8, 0.17], "O64": [6.06, 8.86, 4.09], "O65": [7.31, 0.61, 5.86], "O66": [0.64, 1.42, 8.04], "O67": [6.49, 3.21, 6.22], "O69": [3.94, 6.39, 0.23], "O72": [3.18, 10.77, 2.96], "O74": [8.15, 2.0, 2.56], "O75": [1.16, 2.82, 5.48], "O76": [-0.3, 10.05, 10.6], "O77": [1.29, 9.04, 7.34], "O79": [2.23, 6.58, 6.94], "O80": [3.75, 2.06, 6.03], "O81": [2.6, 3.36, 7.86], "O83": [4.55, 8.91, 1.67], "O84": [7.15, 7.99, 6.88], "O85": [5.53, 2.33, 3.71], "O89": [1.93, 0.18, 5.55], "Zn93": [10.09, 3.32, 5.68], "Zn102": [9.96, 1.14, 3.18]}}, {"charge": "+1", "unpaired_electrons": 2, "carriers": "on or beside the defect", "formation_energy_in_r2scan_ev": -0.99, "correction_included_in_hse06_ev": 0.19, "bonds_of_the_added_W": "O at 1.93, O at 1.99, O at 2.05, O at 2.08, O at 2.11, O at 2.13 Å", "atoms_with_most_spin": [{"atom": "W105", "spin": 1.48}], "other_minima": [{"uncorrected_energy_over_this_in_hse06_ev": -0.29, "unpaired_electrons": 2, "carriers": "some away from the defect"}, {"uncorrected_energy_over_this_in_hse06_ev": 0.1, "unpaired_electrons": 0, "carriers": "some spread over the cell"}], "unpaired_electrons_tried_in_either_method": [0, 2], "starts": {"HSE06": 4, "r²SCAN": 15}, "largest_force_ev_per_angstrom": 0.018, "relaxed_positions_of_atoms_that_moved_over_0.15_angstrom": {"Ga9": [9.32, 0.41, 6.55], "O59": [9.24, 9.55, 5.38], "O66": [0.62, 1.47, 8.06], "O75": [1.36, 2.97, 5.41]}}, {"charge": "0", "unpaired_electrons": 1, "carriers": "some spread over the cell", "bonds_of_the_added_W": "O at 1.90, O at 1.90, O at 1.91, O at 1.99, O at 2.06, O at 2.10 Å", "atoms_with_most_spin": [{"atom": "W105", "spin": 0.74}], "other_minima": [{"uncorrected_energy_over_this_in_hse06_ev": 0.14, "unpaired_electrons": 3}, {"uncorrected_energy_over_this_in_hse06_ev": 0.34, "unpaired_electrons": 1}, {"uncorrected_energy_over_this_in_hse06_ev": 0.72, "unpaired_electrons": 3, "carriers": "on or beside the defect"}], "unpaired_electrons_tried_in_either_method": [1, 3], "starts": {"HSE06": 4, "r²SCAN": 15}, "largest_force_ev_per_angstrom": 0.028, "relaxed_positions_of_atoms_that_moved_over_0.15_angstrom": {"Ga2": [2.85, 9.73, 6.38], "Ga3": [4.15, 1.28, 4.34], "Ga4": [5.58, 5.99, 0.86], "Ga7": [7.42, 3.59, 1.86], "Ga9": [9.18, 0.36, 6.43], "Ga10": [1.26, 2.65, 3.6], "Ga13": [6.89, 7.29, 3.6], "In16": [7.48, 2.28, 4.54], "In19": [4.15, 6.79, 5.94], "In20": [10.68, 3.94, 1.01], "In22": [1.06, 10.3, 9.04], "In24": [3.56, 1.25, 1.37], "In25": [7.24, 5.26, 6.07], "In26": [1.56, 4.76, 6.32], "In28": [6.02, 9.61, 6.08], "O32": [5.94, 6.03, 4.57], "O33": [0.71, 0.99, 2.87], "O34": [3.12, 0.28, 7.92], "O37": [8.63, 4.24, 4.8], "O39": [4.55, -0.36, 5.22], "O40": [5.36, 5.74, 7.33], "O41": [3.04, 5.45, 2.66], "O42": [8.79, 4.77, 1.85], "O44": [9.01, 9.95, 7.86], "O46": [5.86, 4.56, 2.02], "O47": [3.17, 8.0, 4.42], "O50": [3.04, 2.56, 3.17], "O51": [8.75, 1.85, 7.71], "O52": [0.03, 6.11, 1.99], "O57": [9.65, 1.54, 5.05], "O58": [4.27, 8.69, 7.06], "O59": [9.24, 9.54, 5.36], "O62": [7.24, 2.8, 0.16], "O64": [6.07, 8.86, 4.07], "O65": [7.34, 0.61, 5.85], "O66": [0.62, 1.38, 7.99], "O67": [6.5, 3.21, 6.21], "O69": [3.94, 6.42, 0.19], "O72": [3.17, 10.76, 2.95], "O74": [8.16, 1.99, 2.55], "O75": [1.15, 2.81, 5.48], "O77": [1.3, 9.03, 7.32], "O79": [2.25, 6.57, 6.96], "O80": [3.75, 2.06, 6.01], "O81": [2.6, 3.35, 7.85], "O84": [7.15, 7.99, 6.87], "O85": [5.54, 2.33, 3.69], "O88": [1.29, 4.01, 0.09], "O89": [1.93, 0.17, 5.53], "Zn93": [10.13, 3.31, 5.64], "Zn102": [9.94, 1.1, 3.17], "W105": [2.07, 1.62, 6.77]}}, {"charge": "−1", "unpaired_electrons": 2, "carriers": "some spread over the cell", "bonds_of_the_added_W": "O at 1.94, O at 1.99, O at 1.99, O at 2.07, O at 2.11, O at 2.12 Å", "atoms_with_most_spin": [{"atom": "W105", "spin": 1.45}], "other_minima": [{"uncorrected_energy_over_this_in_hse06_ev": 0.59, "unpaired_electrons": 4}, {"uncorrected_energy_over_this_in_hse06_ev": 0.87, "unpaired_electrons": 4}], "unpaired_electrons_tried_in_either_method": [0, 2, 4], "starts": {"HSE06": 4, "r²SCAN": 19}, "largest_force_ev_per_angstrom": 0.013, "relaxed_positions_of_atoms_that_moved_over_0.15_angstrom": {"Ga2": [2.84, 9.8, 6.43], "Ga3": [4.16, 1.28, 4.39], "Ga4": [5.59, 5.99, 0.87], "Ga7": [7.41, 3.58, 1.87], "Ga9": [9.16, 0.36, 6.44], "Ga10": [1.26, 2.66, 3.6], "Ga13": [6.89, 7.29, 3.6], "In16": [7.5, 2.28, 4.54], "In19": [4.14, 6.8, 5.94], "In20": [10.68, 3.94, 1.0], "In22": [1.05, 10.35, 9.05], "In24": [3.59, 1.27, 1.41], "In25": [7.26, 5.26, 6.06], "In26": [1.57, 4.76, 6.33], "In28": [6.01, 9.6, 6.09], "O32": [5.96, 6.03, 4.57], "O33": [0.71, 1.0, 2.89], "O34": [3.13, 0.27, 8.0], "O37": [8.66, 4.24, 4.8], "O39": [4.55, -0.39, 5.23], "O40": [5.36, 5.74, 7.32], "O41": [3.03, 5.42, 2.64], "O42": [8.79, 4.77, 1.84], "O44": [9.0, 9.94, 7.86], "O46": [5.85, 4.56, 2.03], "O47": [3.2, 7.95, 4.36], "O50": [3.04, 2.56, 3.16], "O51": [8.73, 1.82, 7.73], "O52": [0.02, 6.11, 1.98], "O57": [9.62, 1.52, 5.05], "O58": [4.25, 8.69, 7.07], "O59": [9.24, 9.54, 5.36], "O62": [7.24, 2.81, 0.16], "O64": [6.08, 8.87, 4.07], "O65": [7.32, 0.6, 5.85], "O66": [0.6, 1.37, 8.14], "O68": [9.43, 9.93, 2.46], "O69": [3.94, 6.41, 0.19], "O72": [3.19, 10.77, 2.97], "O74": [8.16, 1.98, 2.55], "O75": [1.09, 2.88, 5.44], "O77": [1.29, 9.05, 7.32], "O78": [2.02, 1.02, 10.61], "O79": [2.23, 6.59, 6.95], "O80": [3.83, 2.09, 6.02], "O81": [2.6, 3.39, 7.86], "O84": [7.15, 7.99, 6.87], "O85": [5.55, 2.32, 3.68], "O88": [1.28, 4.01, 0.08], "O89": [1.94, 0.2, 5.53], "Zn93": [10.22, 3.29, 5.57], "Zn100": [1.31, 10.26, 3.64], "Zn102": [9.95, 1.11, 3.16]}}]}